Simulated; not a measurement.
{"formula": "Ag6TcCl12", "space_group": "R-3", "property": "relaxed structure and formation energy", "method": {"name": "r²SCAN+rVV10", "program": "dft", "known_error": "On layered crystals in our tests, it missed measured formation enthalpies by 0.08 eV per atom and volumes by 1.9% on average. Its competing phases and elements may have used any of our builds. Put on one zero, their energies agreed within 0.13 meV per atom in nine of ten, but about one magnetic run in fifty ended in another state."}, "notes": ["The hull is built from a list of measured and predicted phases of these elements, in the same method. Most of those were relaxed by a learned potential and then loosely by DFT, which in a few left the potential's cell as it was.", "In our tests the cohesive energies of 22 transition metals missed by 0.4 eV per atom on average, and a compound carries its elements' errors in proportion.", "The density takes Tc's mass number as 98.", "A label such as Cl1 counts that element's sites, in the structure's order.", "The formation energy is relative to fcc Ag, hcp Tc and Cl₂ molecules.", "Our list of phases has no other structure of this formula, so none was compared.", "Technetium has no stable isotope, so this crystal is radioactive.", "Without a U, r²SCAN+rVV10 can turn an insulating oxide or halide with moments into a metal.", "r²SCAN+rVV10 can give a metal moments that are too large, or that the real one lacks, and can choose the wrong order."], "caution": "Some of these results are doubtful; see the notes after them.", "structure": {"cell": {"a": 11.301, "c": 11.745}, "sites": [["Ag", "18f", 0.0237, 0.2609, 0.6327], ["Tc", "3a", 0, 0, 0], ["Cl", "18f", 0.0112, 0.1993, 0.3808], ["Cl", "18f", 0.023, 0.1798, 0.884]], "relaxed_in": "r²SCAN+rVV10", "before_relaxation": {"source": "a calculated one from the Alexandria database", "space_group": "R-3", "cell": {"a": 11.325, "c": 13.145}, "sites": [["Ag", "18f", 0.0291, 0.2604, 0.6487], ["Tc", "3a", 0, 0, 0], ["Cl", "18f", 0.0125, 0.2024, 0.381], ["Cl", "18f", 0.027, 0.1819, 0.8965]]}}, "values": {"formation_energy_eV_per_atom": -0.752, "energy_above_hull_meV_per_atom": 14, "cohesive_energy_eV_per_atom": 2.93, "band_gap_eV": 0.0, "states_at_fermi_level_per_eV_per_atom": 0.27, "unenhanced_sommerfeld_coefficient_mJ_per_K2_per_mol_of_atoms": 0.63, "density_g_per_cm3": 4.49, "volume_Å3_per_atom": 22.79, "magnetic_order": "antiferromagnetic", "kind_of_order_is_decided_in_this_method": true, "net_moment_μB_per_formula_unit": 0.0, "dimensions_of_bonding": 2, "is_polar": false, "nearest_neighbours_Å": {"Tc–Cl": 2.35, "Ag–Cl": 2.5}, "neighbours": {"Ag": "6 Cl (4 at 2.50 to 2.64 and 2 at 3.03 to 3.09 Å) [1 more Cl at 3.44 Å]", "Tc": "6 Cl at 2.35 Å [TcCl₆ octahedron]", "Cl1": "4 Ag (3 at 2.50 to 2.64 and 1 at 3.03 Å)", "Cl2": "1 Tc at 2.35 Å and 2 Ag at 2.62 and 3.09 Å"}, "shortest_distances_of_other_pairs_Å": {"Ag–Ag": 3.81}, "lowest_mixture_of_other_formulas": [{"formula": "Ag2TcCl6", "space_group": "R-3", "share_of_atoms": 0.474, "formation_energy_eV_per_atom": -0.906, "structure_is_by_analogy": true}, {"formula": "Ag3Cl5", "space_group": "C2/m", "share_of_atoms": 0.281, "formation_energy_eV_per_atom": -0.621, "structure_is_by_analogy": true}, {"formula": "Ag3Cl4", "space_group": "P-1", "share_of_atoms": 0.246, "formation_energy_eV_per_atom": -0.66, "structure_is_by_analogy": true}], "energy_above_that_mixture_meV_per_atom": 14}, "notes_on_the_results": {"notes": ["DFT reaches this structure both by itself and after a learned potential has taken the relaxation's first steps. No distortion of lower symmetry was looked for, except any that an order of spins or orbitals brings, so the crystal may be unstable against one.", "The states at the Fermi level are averaged over about 0.1 eV. Its bands overlap so little that this average may be what gives it most of them, so they and the Sommerfeld coefficient are only rough.", "Through its 6 Cl, Ag shares edges with 5 Ag, and corners with 4 Ag (Ag–Cl–Ag 114 to 144°) and 2 Tc. Through its 6 Cl, Tc shares corners with 12 Ag.", "The strongest bonds, judged by their lengths, form layers, and the shortest contact between those is Ag–Cl at 3.03 Å.", "Any gap is under 0.05 eV, as the valence and conduction bands touch or nearly do. They are at most 0.03 eV apart."]}, "run_times": {"relaxation_and_ground_state": ["The learned potential PET-MAD, first guess at the structure, which DFT may not use (19 atoms): 10 s on 4 vCPUs (AMD EPYC).", "r²SCAN+rVV10 single point, 27 runs: from 4 s (19 atoms, 81 k-points, spin-polarised, light settings) to 25 s (38 atoms, 3×3×3 k-mesh, spin-polarised, light settings) on 16 vCPUs, summing to 5.8 min.", "r²SCAN+rVV10 relaxation, 6 runs (spin-polarised): from 9 s (19 atoms, 54 k-points, 2 steps) to 38 s (38 atoms, 5×5×5 k-mesh, 4 steps) on 16 vCPUs, summing to 2.6 min.", "r²SCAN+rVV10 single point with band energies, 2 runs (38 atoms, 5×5×5 k-mesh, spin-polarised): 49 s (bands at 3 k-points) and 1.8 min (bands at 70 k-points) on 16 vCPUs (Intel Xeon).", "Together these used 3.0 vCPU-hours."]}}